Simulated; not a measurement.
{"material": "amorphous SiO₂/largely crystalline HfO₂ with an oxide layer of 75% Gd and 25% Sr", "family": "dipole layers between amorphous silica and largely crystalline hafnia", "design": {"dopant": "Sr", "codopant": "Gd", "share": 75}, "added_cations_1e14_per_cm2": {"Gd": 5.44, "Sr": 1.81}, "method": "Learned potentials made this structure. NEP89 quenched the two films, and PET-MAD relaxed them, and then, with every mass set to 25 u, melted the middle of the stack at 5000 K, held it at 3200 K for 4.5 ps, cooled it to 1400 K in 9 ps and then to 100 K, and relaxed it. r²SCAN in VASP at 420 eV (PAW, Γ point, dipole correction) then relaxed it for up to 12 steps, towards 0.12 eV/Å. Atoms tagged 0 stayed where the potentials put them, and those tagged 2 moved as one body. A threshold shift is the vacuum step of a blank, which is the same stack with a layer of HfO₂, less this stack's. The learned potential is poor for open 4f shells, so it melted Y in place of Gd, and only the DFT relaxation tells the two apart. There Gd is trivalent, with its 4f electrons held in the core, so their levels are left out of the gap. Our DFT code has no PAW file of Eu, Gd or Yb with 4f in the core, so VASP calculated these cells. The undoped ones are our DFT code's.", "check_against_measurements": "This method missed its check: for six elements, differences between mean shifts were 0.32 V off, where 0.25 was allowed and predicting no change gives 0.44. That supports a large change's direction, and not its size. The other quantities are unchecked. Measured with Gd alone, in other stacks: about −0.35 V from a cap of unknown dose, though +0.11 V without the gate's silicon overlayer (Caraveo-Frescas et al., Applied Physics Letters, 2012). Measured with Sr alone, in other stacks: the most negative of five caps of unknown dose (Kirsch et al., Applied Physics Letters, 2008), whose shifts were 0.25 to 0.6 V in size (Sivasubramani et al., VLSI Symposium 2007).", "limits": "There is no silicon channel, gate metal or fixed charge, and the layer was put at the interface by hand. The potentials have no explicit long-range electrostatics. PET-MAD's energies favour large dipoles more than r²SCAN's do, so it probably exaggerates differences between layers. The slab's free faces can set its gap. The melt's height is fixed by an assumed volume for each oxide, which the added thickness mostly repeats.", "note": "This is one small glass. Its step scatters from glass to glass by 0.6 to 1.2 V, depending on the layer, so only the mean of many is a prediction. A state's shares are of its weight inside VASP's PAW spheres, and another division would give other shares.", "zero_of_the_shifts": "The blank only adds HfO₂ to HfO₂, which should shift nothing, yet its vacuum step lies 0.26 ± 0.05 V from that of the stack with no layer, for an unknown cause. So the zero of these shifts is unsure by about that much, and those from the blank were mostly more negative than the measured ones.", "threshold_shift_of_all_cells_V": {"mean": -0.618, "standard_error": 0.074, "cells": 128, "mean_from_the_stack_with_no_layer": -0.353}, "r2SCAN": {"vacuum_step_hafnia_less_silica_eV": -2.321, "slab_gap_eV": 3.177, "highest_filled_state_shares": {"Si": 0.01, "O": 0.97, "Hf": 0.0, "Sr": 0.02, "Gd": 0.0}, "lowest_empty_state_shares": {"Si": 0.0, "O": 0.14, "Hf": 0.85, "Sr": 0.0, "Gd": 0.0}, "threshold_shift_V": 0.404, "largest_force_left_eV_per_angstrom": 0.348, "dopants": {"Gd": {"effective_coordination_number": 5.02, "oxygen_bond_angstrom": 2.27, "share_of_its_oxygens_on_Si": 0.27, "share_of_its_oxygens_on_Hf": 0.68}, "Sr": {"effective_coordination_number": 4.77, "oxygen_bond_angstrom": 2.566, "share_of_its_oxygens_on_Si": 0.45, "share_of_its_oxygens_on_Hf": 0.36}}, "Si_O_Si_bridges": 45, "oxygens_on_one_Si": 7, "O_O_bonds": 0}, "structure_from_the_learned_potentials": {"cell_angstrom": [10.5, 10.5, 29.0], "elements": "Si Si O O Si O Si O O O O O Si O O O Si O O O O Si O O Si O O O O O Si O O O O O O Si O O Si O O O Si O O O O O O Si O Si O O O Si O Si Si O Si Si Si Si Si O Si O Si O O O O Hf O Hf O O Hf O O Hf Hf Hf O Hf Hf O Hf O O O O O O O O Hf Hf O O O Hf Hf O Hf O O O O O Hf O O Hf Hf O O O Hf O O O O O Hf O O O Hf Hf O O O O Hf Hf Hf O O O O O O Sr Gd O Sr O O Gd Gd Gd O O Gd O O Gd O O", "tags": "1110110010101001010011110011100110001110111001110010000001111010000001102221222211111211211112222121222122122211211222111121112111222122112121211111111111111111111", "positions_angstrom": [[8.768, 8.318, 11.047], [7.861, 4.711, 12.961], [9.587, 7.907, 9.709], [8.092, 8.083, 7.655], [0.304, 3.159, 8.962], [6.609, 7.854, 14.721], [3.524, 4.917, 7.68], [3.116, 3.634, 6.736], [1.733, 9.484, 10.261], [4.098, 6.416, 5.188], [4.466, 3.27, 11.368], [0.769, 2.7, 5.759], [0.993, 9.233, 11.788], [2.774, 8.664, 6.158], [2.64, 6.227, 7.321], [7.689, 1.405, 9.567], [5.498, 5.743, 5.821], [0.591, 4.64, 9.467], [1.29, 6.825, 5.233], [4.812, 10.078, 5.752], [4.064, 8.464, 10.388], [4.416, 4.7, 10.515], [9.218, 5.408, 13.445], [7.471, 3.418, 13.877], [6.309, 0.128, 5.947], [5.06, 5.32, 7.327], [4.685, 7.668, 12.848], [3.64, 5.831, 11.395], [3.501, 4.489, 9.225], [6.863, 2.955, 7.39], [2.055, 2.389, 6.716], [5.226, 2.106, 9.198], [2.037, 7.712, 11.959], [10.346, 6.828, 7.574], [1.585, 2.335, 8.274], [8.13, 5.674, 8.668], [3.678, 0.64, 10.652], [7.605, 0.801, 11.077], [1.499, 9.726, 13.304], [6.619, 6.899, 5.765], [10.245, 1.657, 11.74], [10.369, 2.33, 10.284], [7.682, 7.06, 11.027], [3.594, 10.123, 8.188], [2.75, 7.057, 5.928], [8.016, 4.533, 11.315], [5.869, 5.272, 10.109], [7.9, 9.684, 11.095], [6.418, 1.572, 5.187], [9.166, 7.465, 5.333], [8.614, 1.585, 12.055], [3.431, 10.082, 6.581], [10.021, 4.987, 5.822], [7.791, 7.989, 6.047], [2.642, 0.963, 6.217], [6.151, 4.342, 5.213], [6.517, 0.387, 7.532], [3.61, 7.486, 11.631], [10.064, 8.246, 12.047], [3.24, 9.796, 9.789], [4.824, 1.763, 10.726], [9.66, 3.036, 7.743], [7.436, 5.622, 10.224], [9.029, 7.041, 8.494], [10.364, 6.546, 5.963], [6.956, 3.012, 5.757], [6.589, 1.735, 8.417], [8.534, 3.008, 5.36], [9.867, 3.431, 6.168], [0.498, 2.495, 12.917], [5.636, 6.899, 13.924], [7.341, 9.453, 5.494], [5.936, 7.409, 23.806], [8.328, 9.158, 21.799], [3.128, 0.408, 23.754], [0.904, 9.489, 15.101], [5.607, 2.159, 21.995], [9.745, 0.405, 22.284], [5.935, 0.409, 23.807], [3.079, 9.16, 21.797], [0.206, 7.21, 18.573], [7.052, 0.307, 19.524], [9.001, 2.236, 17.99], [3.031, 1.978, 19.583], [10.38, 3.929, 18.263], [7.08, 9.158, 23.384], [6.43, 5.776, 18.232], [8.018, 1.975, 19.754], [4.494, 7.409, 22.28], [7.026, 7.528, 20.033], [3.251, 9.251, 19.63], [4.335, 8.978, 17.981], [6.206, 3.473, 16.425], [5.607, 5.658, 21.994], [3.078, 2.16, 21.797], [0.686, 0.405, 23.81], [3.078, 5.662, 21.798], [6.439, 5.603, 13.206], [8.376, 3.91, 23.758], [7.95, 5.619, 19.683], [1.831, 5.656, 23.385], [5.935, 3.91, 23.808], [0.356, 9.157, 21.997], [1.91, 7.687, 19.469], [7.081, 5.658, 23.385], [1.831, 2.156, 23.385], [1.082, 6.352, 16.975], [7.08, 2.158, 23.385], [0.686, 3.907, 23.813], [3.126, 3.908, 23.753], [9.926, 9.048, 18.23], [7.286, 8.695, 17.794], [8.328, 2.16, 21.8], [5.762, 7.624, 18.49], [0.09, 0.117, 11.575], [3.128, 7.409, 23.756], [9.744, 7.406, 22.285], [4.495, 3.91, 22.28], [4.251, 0.441, 20.233], [9.326, 3.922, 20.087], [3.958, 3.985, 20.011], [2.939, 5.788, 19.666], [0.356, 5.657, 21.998], [4.227, 2.264, 18.052], [2.031, 0.18, 19.038], [9.481, 7.267, 20.18], [0.355, 2.157, 22.0], [2.807, 6.388, 15.921], [9.932, 8.076, 15.306], [10.302, 3.671, 16.181], [0.688, 7.406, 23.81], [1.832, 9.155, 23.384], [9.744, 3.906, 22.286], [1.107, 5.234, 19.298], [8.377, 7.409, 23.759], [8.377, 0.407, 23.757], [1.716, 5.247, 14.683], [8.297, 9.226, 19.612], [4.495, 0.41, 22.282], [5.329, 3.988, 18.129], [5.606, 9.159, 21.994], [9.544, 0.462, 20.121], [8.328, 5.661, 21.8], [4.355, 7.353, 20.11], [6.073, 1.14, 11.568], [9.205, 5.721, 18.043], [0.673, 5.562, 11.594], [8.145, 2.131, 15.741], [1.678, 0.659, 16.036], [4.32, 0.531, 16.29], [3.633, 2.6, 14.822], [6.772, 0.561, 15.683], [5.291, 3.82, 14.47], [0.216, 0.651, 17.879], [1.506, 2.712, 14.827], [9.607, 0.313, 15.779], [3.8, 5.625, 17.759], [7.968, 9.222, 15.778], [2.451, 8.275, 15.617], [6.8, 3.651, 19.497], [10.146, 5.847, 15.361], [1.299, 2.587, 18.634], [4.637, 5.998, 14.92]]}, "structure_after_r2SCAN": {"cell_angstrom": [10.5, 10.5, 29.0], "elements": "Si Si O O Si O Si O O O O O Si O O O Si O O O O Si O O Si O O O O O Si O O O O O O Si O O Si O O O Si O O O O O O Si O Si O O O Si O Si Si O Si Si Si Si Si O Si O Si O O O O Hf O Hf O O Hf O O Hf Hf Hf O Hf Hf O Hf O O O O O O O O Hf Hf O O O Hf Hf O Hf O O O O O Hf O O Hf Hf O O O Hf O O O O O Hf O O O Hf Hf O O O O Hf Hf Hf O O O O O O Sr Gd O Sr O O Gd Gd Gd O O Gd O O Gd O O", "tags": "1110110010101001010011110011100110001110111001110010000001111010000001102221222211111211211112222121222122122211211222111121112111222122112121211111111111111111111", "positions_angstrom": [[8.756, 8.272, 11.056], [7.894, 4.647, 12.739], [9.563, 7.95, 9.691], [8.092, 8.083, 7.655], [0.29, 3.133, 8.958], [6.642, 7.613, 14.627], [3.524, 4.917, 7.68], [3.116, 3.634, 6.736], [1.712, 9.473, 10.16], [4.098, 6.416, 5.188], [4.486, 3.299, 11.383], [0.769, 2.7, 5.759], [0.979, 9.203, 11.665], [2.774, 8.664, 6.158], [2.64, 6.227, 7.321], [7.642, 1.322, 9.587], [5.498, 5.743, 5.821], [0.57, 4.6, 9.497], [1.29, 6.825, 5.233], [4.812, 10.078, 5.752], [4.077, 8.517, 10.365], [4.406, 4.723, 10.491], [9.249, 5.372, 13.164], [7.538, 3.368, 13.663], [6.309, 0.128, 5.947], [5.06, 5.32, 7.327], [4.736, 7.663, 12.77], [3.624, 5.858, 11.357], [3.484, 4.467, 9.22], [6.863, 2.955, 7.39], [2.055, 2.389, 6.716], [5.232, 2.13, 9.206], [2.053, 7.744, 11.908], [10.346, 6.828, 7.574], [1.585, 2.335, 8.274], [8.13, 5.674, 8.668], [3.614, 0.684, 10.629], [7.527, 0.711, 11.087], [1.542, 9.833, 13.11], [6.619, 6.899, 5.765], [10.168, 1.551, 11.642], [10.312, 2.252, 10.219], [7.715, 6.978, 11.021], [3.594, 10.123, 8.188], [2.75, 7.057, 5.928], [7.967, 4.392, 11.12], [5.83, 5.323, 10.06], [7.8, 9.589, 11.164], [6.418, 1.572, 5.187], [9.166, 7.465, 5.333], [8.562, 1.485, 12.048], [3.431, 10.082, 6.581], [10.021, 4.987, 5.822], [7.791, 7.989, 6.047], [2.642, 0.963, 6.217], [6.151, 4.342, 5.213], [6.517, 0.387, 7.532], [3.626, 7.516, 11.58], [10.083, 8.181, 12.029], [3.228, 9.822, 9.761], [4.791, 1.774, 10.717], [9.66, 3.036, 7.743], [7.412, 5.589, 10.16], [9.029, 7.041, 8.494], [10.364, 6.546, 5.963], [6.956, 3.012, 5.757], [6.589, 1.735, 8.417], [8.534, 3.008, 5.36], [9.867, 3.431, 6.168], [0.423, 2.362, 12.819], [5.662, 6.745, 13.748], [7.341, 9.453, 5.494], [5.869, 7.253, 23.417], [8.261, 9.002, 21.41], [3.061, 0.252, 23.365], [0.961, 9.356, 14.86], [5.54, 2.003, 21.606], [9.678, 0.249, 21.896], [5.868, 0.253, 23.418], [3.012, 9.003, 21.408], [0.187, 7.065, 18.241], [7.009, 0.167, 19.127], [8.985, 2.11, 17.664], [3.036, 1.816, 19.225], [10.385, 3.759, 17.984], [7.013, 9.002, 22.995], [6.451, 5.603, 17.84], [7.954, 1.828, 19.386], [4.427, 7.252, 21.891], [6.97, 7.34, 19.66], [3.232, 9.091, 19.261], [4.304, 8.791, 17.624], [6.173, 3.311, 16.082], [5.54, 5.502, 21.605], [3.011, 2.003, 21.408], [0.619, 0.249, 23.421], [3.011, 5.506, 21.409], [6.462, 5.519, 12.954], [8.309, 3.753, 23.37], [7.926, 5.466, 19.297], [1.764, 5.5, 22.996], [5.868, 3.754, 23.419], [0.289, 9.001, 21.608], [1.882, 7.542, 19.129], [7.014, 5.502, 22.996], [1.764, 2.0, 22.996], [1.166, 6.263, 16.685], [7.013, 2.001, 22.996], [0.619, 3.75, 23.424], [3.06, 3.752, 23.364], [9.837, 8.869, 17.888], [7.216, 8.543, 17.486], [8.261, 2.003, 21.411], [5.714, 7.418, 18.115], [-0.038, 0.002, 11.429], [3.061, 7.253, 23.367], [9.677, 7.25, 21.896], [4.428, 3.753, 21.892], [4.241, 0.272, 19.86], [9.277, 3.777, 19.744], [3.927, 3.834, 19.655], [2.911, 5.638, 19.299], [0.289, 5.5, 21.609], [4.21, 2.114, 17.696], [2.009, 0.028, 18.76], [9.427, 7.101, 19.812], [0.288, 2.001, 21.611], [2.816, 6.256, 15.571], [10.014, 7.932, 15.086], [10.41, 3.518, 15.948], [0.621, 7.25, 23.42], [1.766, 8.999, 22.995], [9.677, 3.75, 21.897], [1.075, 5.106, 18.96], [8.31, 7.253, 23.37], [8.31, 0.251, 23.368], [1.712, 5.166, 14.337], [8.216, 9.055, 19.249], [4.428, 0.254, 21.893], [5.306, 3.834, 17.757], [5.539, 9.003, 21.605], [9.471, 0.303, 19.763], [8.261, 5.504, 21.411], [4.323, 7.188, 19.74], [6.006, 1.116, 11.588], [9.221, 5.559, 17.669], [0.83, 5.518, 11.612], [8.204, 1.994, 15.378], [1.756, 0.429, 15.862], [4.4, 0.305, 15.946], [3.675, 2.356, 14.576], [6.832, 0.406, 15.337], [5.278, 3.607, 14.055], [0.179, 0.487, 17.609], [1.55, 2.423, 14.642], [9.7, 0.196, 15.472], [3.817, 5.475, 17.425], [8.034, 9.066, 15.519], [2.528, 8.126, 15.226], [6.76, 3.494, 19.133], [10.136, 5.683, 15.139], [1.298, 2.439, 18.36], [4.639, 5.78, 14.644]]}, "run_times": ["melt and quench of 2 cells with the learned potential PET-MAD, 64 runs (163 atoms): 2,127 to 6,183 s each on 4 vCPUs (AMD EPYC, Intel Xeon).", "r²SCAN relaxation in VASP, 128 runs (163 atoms): 764 to 6,133 s each on 16 vCPUs (AMD EPYC, Intel Xeon).", "HSE06 single point in VASP, 4 runs (163 atoms): 1,410 to 1,821 s each on 16 vCPUs (AMD EPYC, Intel Xeon)."]}